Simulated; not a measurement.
{"formula": "PbSe", "space_group": "Fm-3m", "property": "point defect", "of": {"defect": "interstitial H"}, "method": {"name": "r²SCAN+rVV10 supercell at one k-point, searched from several starting structures in PBEsol, corrected for its size, and set against HSE06's band edges", "program": "VASP 6.6.1, with our DFT code for the band edges and the permittivity, and pydefect 0.10.1 for the correction", "known_error": "Hydrogen's levels were 0.07 eV from measured ones on average in eight semiconductors; formation energies were 0.5 eV off for Schottky and Frenkel pairs, nearly all in halides, and a like calculation of neutral oxygen vacancies was 0.8 eV off."}, "notes": ["H₂ is taken as no richer than at 1000 K and 1 bar, and all else is at 0 K.", "Only the nearest neighbours are listed, so longer bonds may be left out.", "The remaining notes are on the crystal's structure and ground state.", "Without spin–orbit coupling, the gap in r²SCAN+rVV10 of a compound of Pb, Bi or Po can be far wider than the real one, as it is in PbTe and Bi₂Te₃.", "With spin–orbit coupling a gap in r²SCAN+rVV10 is usually too narrow, so it needn't be nearer the real one than the gap without."], "structure": {"cell": {"a": 6.14}, "sites": [["Pb", "4a", 0, 0, 0], ["Se", "4b", 0.5, 0.5, 0.5]], "relaxed_in": "r²SCAN+rVV10", "starting_structure": "a calculated one from the Materials Project"}, "values": {"host_band_gap_eV": 0.72, "stable_charges": [1, -1], "transition_levels": [{"charges": "+1/-1", "above_valence_band_eV": 0.59, "below_conduction_band_eV": 0.14}], "formation_energy_with_fermi_level_at_valence_band_top_eV": {"+1": 1.31, "-1": 2.49}, "formation_energy_with_fermi_level_in_mid_gap_eV": 1.68, "growth_for_these_energies": {"favours_the_defect": "most", "chemical_potentials_from_elements_at_0_K_eV": {"H": -0.71}, "in_equilibrium_with": ["H₂ gas at 1000 K and 1 bar"]}}, "ground_state": {"method": "r²SCAN+rVV10", "program": "our DFT code", "energy_above_hull_meV_per_atom": 0, "magnetic_order": "none"}, "notes_on_the_results": {"notes": ["Charges from +1 to −1 were calculated, in a supercell of 54 atoms whose images lie 13.0 Å apart. There, at one mean-value k-point, away from Γ, VASP relaxed eleven defect structures with PBEsol, and then, with r²SCAN+rVV10, the best at each charge that the defect held. A relaxation stops, often at its first step in the second functional, once it is predicted to gain under 4 meV more in the first or 8 meV in the second, and that gain is counted. One that runs out of steps may have up to 50 meV left. The size correction (after Kumagai and Oba) uses a static permittivity of over 200.", "Aligned by the mean electrostatic potential, HSE06's valence-band top lies 0.11 eV below r²SCAN+rVV10's, and its conduction-band bottom 0.04 eV above r²SCAN+rVV10's, whose gap is 0.57 eV with the supercell's settings. Spin–orbit coupling is left out, and may narrow that gap by up to about 1 eV. Unless it is said below, a deep level stays put while those edges move, so its depth changes by that edge's shift.", "The level (+1/−1) takes more than one electron at once (negative U), and there the charge 0 lies 0.13 eV higher by a hydrogen-like estimate.", "At a charge of +1, it has 1 Se at 1.51 Å. At a charge of −1, it has 4 Pb at 2.19 to 2.63 Å.", "The remaining notes are on the crystal's structure and ground state.", "The crystal's relaxation began in space group Pnma with 8 atoms in the primitive cell, and ended within 0.03 Å of the higher symmetry of space group Fm-3m.", "An estimate puts this formula's other structure higher. It rests on a stored DFT result in our DFT code's r²SCAN+rVV10."]}, "run_times": {"this_property": ["Our DFT code, r²SCAN single point, 2 runs (2 atoms): 3 s (6×6×6 k-mesh) and 4 s (9×9×9 k-mesh) on 4 vCPUs (AMD EPYC).", "Our DFT code, r²SCAN single point with band energies, 3 runs (2 atoms, 7×7×7 k-mesh): from 3 s (bands at 73 k-points) to 4 s (bands at 4 k-points) on 4 vCPUs (AMD EPYC), summing to 10 s.", "Our DFT code, HSE06 single point (2 atoms, 6×6×6 k-mesh): 6 s on 16 vCPUs (AMD EPYC).", "Our DFT code, r²SCAN DFPT Γ-point phonons, permittivity and Born charges with their ground state (2 atoms, 9×9×9 k-mesh, further k-points of its own for the field's response): 20 s on 4 vCPUs (AMD EPYC).", "Our DFT code, r²SCAN DFPT Γ-point phonons with their ground state (2 atoms, 14×14×14 k-mesh): 7 s on 16 vCPUs (AMD EPYC).", "pydefect, finite-size charge corrections, 11 runs: 2 to 3 s each on 4 vCPUs (AMD EPYC), summing to 24 s.", "Its runs, timed or not, include those on the perfect crystal, and any on an element, but not those behind its hull of competing phases."]}}